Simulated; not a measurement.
{"formula": "LiPbYF6", "space_group": "P-31c", "property": "relaxed structure and formation energy", "method": {"name": "r²SCAN", "program": "dft", "known_error": "On oxides and halides in our tests, it missed measured formation enthalpies by 0.07 eV per atom and volumes by 1% on average. Its competing phases and elements may have used any of our builds. Put on one zero, their energies agreed within 0.13 meV per atom in nine of ten, but about one magnetic run in fifty ended in another state."}, "notes": ["A learned potential took the relaxation's first steps, and DFT finished it. No distortion of lower symmetry was looked for, except any that an order of spins or orbitals brings, so the crystal may be unstable against one.", "The values with spin–orbit coupling rest on a further run, with no atom moved. All the others leave it out. In our tests on four compounds of Pb, formation energies lay 0.12 eV per atom below measured enthalpies on average without the coupling, and 0.03 below with it.", "The hull is built from a list of measured and predicted phases of these elements, in the same method. Most of those were relaxed by a learned potential and then loosely by DFT, which in a few left the potential's cell as it was.", "In our tests the cohesive energies of 22 transition metals missed by 0.4 eV per atom on average, and a compound carries its elements' errors in proportion.", "Without spin–orbit coupling, which lowers free atoms of Tl, Pb, Bi and Po, the cohesive energy is too high.", "The formation energy is relative to bcc Li, fcc Pb, hcp Y (ferromagnetic in r²SCAN, unlike the real metal; the moments lower that metal by about 40 meV per Y atom) and F₂ molecules.", "Our list of phases has no other structure of this formula, so none was compared.", "The gap of a halide in r²SCAN is typically 25 to 35% too narrow, by our tests.", "With spin–orbit coupling a gap in r²SCAN is usually too narrow, so it needn't be nearer the real one than the gap without."], "structure": {"cell": {"a": 5.517, "c": 10.565}, "sites": [["Li", "2c", "1/3", "2/3", 0.25], ["Pb", "2b", 0, 0, 0], ["Y", "2d", "2/3", "1/3", 0.25], ["F", "12i", 0.0161, 0.3664, 0.1411]], "relaxed_in": "r²SCAN", "before_relaxation": {"source": "a calculated one from the Alexandria database", "space_group": "P-31c", "cell": {"a": 5.615, "c": 10.657}, "sites": [["Li", "2c", "1/3", "2/3", 0.25], ["Pb", "2b", 0, 0, 0], ["Y", "2d", "2/3", "1/3", 0.25], ["F", "12i", 0.0122, 0.3628, 0.1408]]}}, "values": {"formation_energy_eV_per_atom": -3.454, "energy_above_hull_meV_per_atom": 116, "cohesive_energy_eV_per_atom": 4.99, "band_gap_eV": 5.86, "gap_is_direct": false, "least_direct_gap_eV": 5.88, "density_g_per_cm3": 4.97, "volume_Å3_per_atom": 15.47, "magnetic_order": "none", "formation_energy_with_spin_orbit_eV_per_atom": -3.411, "band_gap_with_spin_orbit_eV": 5.22, "least_direct_gap_with_spin_orbit_eV": 5.24, "dimensions_of_bonding": 3, "is_polar": false, "nearest_neighbours_Å": {"Li–F": 2.06, "Y–F": 2.17, "Pb–F": 2.48}, "neighbours": {"Li": "6 F at 2.06 Å [LiF₆ octahedron, angles 85 to 92°]", "Pb": "6 F at 2.48 Å [PbF₆ octahedron]", "Y": "6 F at 2.17 Å [YF₆ octahedron, angles 80 to 95°]", "F": "1 Li at 2.06 Å, 1 Y at 2.17 Å and 1 Pb at 2.48 Å"}, "shortest_distances_of_other_pairs_Å": {"Li–Y": 3.19}, "lowest_mixture_of_other_formulas": [{"formula": "Pb4Y3F17", "space_group": "P1", "share_of_atoms": 0.667, "formation_energy_eV_per_atom": -3.548, "structure_is_from": "the Materials Project"}, {"formula": "LiF", "space_group": "Fm-3m", "share_of_atoms": 0.167, "formation_energy_eV_per_atom": -3.171, "structure_is_from": "the Materials Project"}, {"formula": "LiYF4", "space_group": "I4_1/a", "share_of_atoms": 0.167, "formation_energy_eV_per_atom": -4.058, "structure_is_from": "the Materials Project"}], "energy_above_that_mixture_meV_per_atom": 116}, "notes_on_the_results": {"notes": ["Through its 6 F, Li shares edges with 3 Y, and corners with 6 Pb. Through its 6 F, Pb shares corners with 6 Li and 6 Y. Through its 6 F, Y shares edges with 3 Li, and corners with 6 Pb.", "No moments survive from a start with parallel spins.", "The band gap is indirect, from Γ to M. The least direct gap lies at Γ."]}, "run_times": {"relaxation_and_ground_state": ["The learned potential PET-MAD, first guess at the structure, which DFT may not use (18 atoms): 18 s on 4 vCPUs (AMD EPYC).", "r²SCAN single point, 3 runs (18 atoms): from 7 s (32 k-points) to 22 s (48 k-points, spin-polarised) on 4 vCPUs (Intel Xeon), summing to 43 s.", "r²SCAN relaxation (18 atoms, 48 k-points, 7 steps): 12 s on 4 vCPUs (AMD EPYC).", "r²SCAN single point with band energies, 2 runs (18 atoms, 48 k-points): 8 s (bands at 9 k-points) and 13 s (bands at 35 k-points) on 4 vCPUs (Intel Xeon).", "r²SCAN+SOC single point with band energies, 2 runs (18 atoms, 32 k-points): 9 s (with a search for the band edges over many further k-points) and 12 s (bands at 9 k-points) on 16 vCPUs (Intel Xeon).", "Together these used 12 vCPU-minutes."]}}